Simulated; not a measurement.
{"formula": "Zn2Ti3O8", "space_group": "P6_3mc", "property": "Bader charges", "method": {"name": "r²SCAN, with Bader's analysis of the density", "program": "our DFT code", "known_error": "In our tests on over 100 crystals, our DFT code's and VASP's mean charges of an element differed by 0.01 e in the median, and by about 0.3 e at most, in perchlorates, where our DFT code's match a calculation with all the electrons."}, "notes": ["Sites are numbered by element in the order of the structure's list, and are given only where an element's atoms differ by 0.05 e or more.", "A Bader charge is not an oxidation state: in a salt it's usually smaller, and in an alloy it also counts how the atoms share the space.", "Our own script averages the atoms' charges, and gives any maximum of the density on a bond between two like atoms of a non-metal or metalloid to those atoms.", "The remaining notes are on the crystal's structure and ground state.", "The gap in r²SCAN is typically 20 to 30% too narrow, by our tests."], "values": {"mean_charges_e": {"Zn": 1.4, "Ti": 2.32, "O": -1.22}, "charges_of_unlike_sites_e": {"Zn1": 1.37, "Zn2": 1.43, "O1": -1.16, "O2": -1.29, "O3": -1.18, "O4": -1.26}, "mean_basin_volumes_Å3": {"Zn": 9.6, "Ti": 6.9, "O": 12.7}}, "structure": {"cell": {"a": 5.916, "c": 9.337}, "sites": [["Zn", "2b", "1/3", "2/3", 0], ["Zn", "2b", "1/3", "2/3", 0.388], ["Ti", "6c", 0.1624, 0.8376, 0.6741], ["O", "2a", 0, 0, 0.0665], ["O", "2b", "1/3", "2/3", 0.7851], ["O", "6c", 0.1622, 0.8378, 0.2737], ["O", "6c", 0.4824, 0.5176, 0.5518]], "relaxed_in": "r²SCAN", "starting_structure": "a calculated one from the Materials Project"}, "ground_state": {"method": "r²SCAN", "program": "our DFT code", "energy_above_hull_meV_per_atom": 42, "magnetic_order": "none"}, "notes_on_the_results": {"notes": ["The remaining notes are on the crystal's structure and ground state.", "The crystal lies 42 meV per atom above another structure of this formula, one from the Materials Project in space group P4_332."]}, "run_times": {"this_property": ["Our DFT code, r²SCAN single point with Bader charges (26 atoms, 196 k-points): 44 s on 4 vCPUs (AMD EPYC)."]}}